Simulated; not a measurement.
{"formula": "KLi2CeBr6", "space_group": "R3", "property": "electric field gradients and quadrupole couplings", "method": {"name": "r²SCAN+U (U = 1 eV on Ce)", "program": "dft", "known_error": "In our tests on 74 crystals, none a known magnet or with a U, 83 quadrupole couplings lay typically 10% from the measured ones, but small ones can be far off, and in four salts with nearly degenerate d orbitals Fe's Mössbauer splittings were mostly 1.6 to 3 times too large."}, "notes": ["The gradients are for atoms at rest. Vzz is the tensor's principal value of largest size. A coupling is the size of eQVzz/h, for the isotope's tabulated quadrupole moment Q (Stone, IAEA, INDC(NDS)-0833, 2021). A site's number counts its element's sites in the structure's order.", "Spin–orbit coupling is left out, which can move the gradients at and beside Ce. In our tests it moved some heavy elements' by next to nothing, and Bi's in Bi₂Se₃ by over half.", "The gradients are those of the magnetic state, whose order, uneven filling of the orbitals or slight distortion can give a site a gradient or an asymmetry that the structure's symmetry forbids. Where it makes a site's atoms differ, the largest is given. An NQR line leaves out the hyperfine field of that order, which would split it.", "The remaining notes are on the crystal's structure and ground state.", "In our tests on UO₂, CeO₂ and CeF₃, the gap in r²SCAN+U was about 1 to 3 eV too narrow (against the measured gaps in Chen and Kaltsoyannis, J. Phys. Chem. C 126, 11426, 2022; Lukens et al., Chemical Science, 2023; and Itoh et al., Journal of Luminescence, 2009).", "r²SCAN+U can choose the wrong magnetic order, or give one to a crystal that really has none."], "caution": "Some of these results are doubtful; see the notes after them.", "structure": {"cell": {"a": 7.338, "c": 19.649}, "sites": [["K", "3a", 0, 0, 0], ["Li", "3a", 0, 0, 0.2108], ["Li", "3a", 0, 0, 0.7172], ["Ce", "3a", 0, 0, 0.5184], ["Br", "9b", 0.0003, 0.3628, 0.4548], ["Br", "9b", 0.0827, 0.7437, 0.2848]], "relaxed_in": "r²SCAN+U (U = 1 eV on Ce)", "starting_structure": "a calculated one from the Alexandria database"}, "values": {"sites": {"K": {"Vzz_1e21_V_per_m2": 0.85, "asymmetry": 0.0, "isotope": "39K", "quadrupole_coupling_size_MHz": 1.24, "highest_NQR_line_MHz": 0.622}, "Li1": {"Vzz_1e21_V_per_m2": 0.009, "asymmetry": 0.0, "isotope": "7Li", "quadrupole_coupling_size_MHz": 0.0084, "highest_NQR_line_MHz": 0.0042}, "Li2": {"Vzz_1e21_V_per_m2": 0.0}, "Ce": {"Vzz_1e21_V_per_m2": null}, "Br1": {"Vzz_1e21_V_per_m2": -7.12, "asymmetry": 0.89, "Vzz_axis": "at 89° to its shortest bond (to Li)", "isotope": "79Br", "quadrupole_coupling_size_MHz": 53.1, "highest_NQR_line_MHz": 29.9}, "Br2": {"Vzz_1e21_V_per_m2": -6.86, "asymmetry": 0.39, "Vzz_axis": "at 75° to its shortest bond (to Li)", "isotope": "79Br", "quadrupole_coupling_size_MHz": 51.2, "highest_NQR_line_MHz": 26.2}}}, "ground_state": {"method": "r²SCAN+U", "program": "dft", "energy_above_hull_meV_per_atom": 45, "magnetic_order": "ferromagnetic", "kind_of_order_is_decided_in_this_method": false}, "notes_on_the_results": {"notes": ["In 10²¹ V/m², Vzz comes out as +2.47 (asymmetry 0.00) at Ce. That isn't given as a value, since the f shell may be partly filled, and this calculation can't be relied on for which of its orbitals are filled.", "By Löwdin's projections, Br1's p orbital along the axis of Vzz holds 1.91 electrons, and the two across it 1.84 each on average; Br2's p orbital along the axis of Vzz holds 1.90 electrons, and the two across it 1.84 each on average. These counts move charge from anions to cations, so they compare only between sites with like neighbours, and to about 0.03 electron. In our tests an imbalance of under 0.2 electron followed the gradient poorly.", "At Li2, Vzz is under 0.005 in size, and is counted as zero.", "Where the asymmetry is near 1, Vzz's sign and axis say little.", "The remaining notes are on the crystal's structure and ground state.", "The magnetic order is undecided, since the lowest states are too close to rank with confidence. The spins lie 7.3 Å or more apart and hardly couple, so they would be paramagnetic at all but the lowest temperatures.", "The electrons with a U may settle in several states, and this is the lowest that a search found in this cell."]}, "run_times": {"this_property": ["r²SCAN+U single point with electric field gradients (10 atoms, 128 k-points, spin-polarised): 31 s on 16 vCPUs (Intel Xeon).", "r²SCAN+U single point (10 atoms, 128 k-points, spin-polarised): 34 s on 16 vCPUs (Intel Xeon).", "Together these used 17 vCPU-minutes."]}}